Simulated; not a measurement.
{"formula": "Ba2Ce3Se8", "space_group": "C2/m", "property": "effective masses", "method": {"name": "r²SCAN+rVV10 without spin–orbit coupling or phonons, as the bare bands' conductivity masses, averaged over each edge's carriers at 300 K", "program": "The DFT code and BoltzTraP2 26.3.1"}, "notes": ["A carrier's mass is the harmonic mean over directions.", "The distance to the next band is the least at one k-point, among the states within 0.1 eV of the edge.", "A density-of-states mass gives the effective density of states at 300 K, and can lie under the conductivity mass where a band isn't parabolic.", "Values are capped at 50 mₑ. A heavier mass is only rough, and the interpolation's noise can make it far too light.", "Coordinates of k are in the reciprocal axes of the conventional cell.", "The remaining notes are on the crystal's structure and ground state.", "r²SCAN leaves the 4f electron of trivalent Ce at the Fermi level, which can make an insulator a metal. A partly filled 4f shell has several states in r²SCAN, and a calculation can end in one that is up to 0.1 eV per atom above the lowest."], "caution": "Some of these results are doubtful; see the notes after them.", "structure": {"cell": {"a": 15.254, "b": 8.614, "c": 7.304, "beta": 109.59}, "sites": [["Ba", "4i", 0.273, 0, 0.8377], ["Ce", "2a", 0, 0, 0], ["Ce", "4h", 0, 0.2576, 0.5], ["Se", "4i", 0.1048, 0, 0.408], ["Se", "4i", 0.3831, 0, 0.5274], ["Se", "8j", 0.1095, 0.2246, 0.8974]], "relaxed_in": "r²SCAN+rVV10", "starting_structure": "a calculated one from the Alexandria database"}, "values": {"electron_mass_mₑ": "over 50", "electron_masses_by_direction_mₑ": {"along c": "over 50", "along b": "over 50", "normal to the bc plane": "over 50"}, "electron_density_of_states_mass_mₑ": 33, "effective_density_of_conduction_states_at_300_K_per_cm3": 4.7e+21, "conduction_bottom_at": "Γ", "distance_to_the_next_conduction_band_eV": 0.0, "hole_mass_mₑ": 2.4, "hole_masses_by_direction_mₑ": {"at 13° from a": 1.8, "along b": 1.9, "at 13° from the normal to the ab plane": 5.5}, "hole_density_of_states_mass_mₑ": 3.9, "effective_density_of_valence_states_at_300_K_per_cm3": 1.9e+20, "valence_top_at": "near k = (0, 0.47, 0.5)", "distance_to_the_next_valence_band_eV": 0.01}, "ground_state": {"method": "r²SCAN+rVV10", "program": "dft", "energy_above_hull_meV_per_atom": 114, "magnetic_order": "none"}, "notes_on_the_results": {"notes": ["Electrons, whose edge lies at Γ: 99 mₑ along c, 100 along b and 2700 normal to the bc plane, with a harmonic mean of 150. Their density-of-states mass, with all bands and valleys, is 32.8 mₑ. At the edge's own wavevector, the next band lies 0.04 eV higher. Among the states within 0.1 eV of the edge, that vertical distance falls to zero.", "HSE06 puts the conduction bottom at zone-boundary point k = (0, 0, 0.5), so the electrons' masses may differ from these.", "The conduction band may be cerium's 4f, which r²SCAN misplaces.", "The remaining notes are on the crystal's structure and ground state.", "At its size, the gap in r²SCAN+rVV10 is typically 20 to 40% too narrow, by our tests, and can be under half the real one.", "Its Ce comes out tetravalent, with no moment, which is doubtful in a compound without N, O, F or Cl: in our tests Ce was trivalent in all 30 such compounds that had a gap and a measured structure, though most of their formulas ask for that. So the real crystal, if it exists, may have moments on Ce, and then a narrower gap or none, whatever the method's usual error."], "on_the_method": {"known_error": "We have no test on bands as narrow as its electrons', whose masses depend strongly on the functional, and whose real carriers often hop as small polarons."}}, "run_times": {"this_property": ["r²SCAN+rVV10 single point with band energies, 5 runs (13 atoms, 24 k-points): from 25 s (bands at 40 k-points) to 53 s (bands at 264 k-points) on 16 vCPUs, summing to 3.5 min.", "r²SCAN+rVV10 single point with band energies, 2 runs (13 atoms, 24 k-points): 18 s (bands at 1 k-point) and 28 s (bands at 9 k-points) on 4 vCPUs (Intel Xeon).", "BoltzTraP2, band interpolation and Boltzmann transport (13 atoms, 25 bands, 556 irreducible k-points): 51 s on 4 vCPUs (AMD EPYC).", "Together these used 62 vCPU-minutes."]}}